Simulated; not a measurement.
{"formula": "C8H5N4NaO4", "space_group": "P-1", "property": "band gap", "method": {"name": "HSE06, without phonons or spin–orbit coupling, but for the values that name the coupling", "program": "dft", "known_error": "In our tests on 150 semiconductors to which it gave 1 to 4 eV, HSE06 missed the measured gap by 0.3 eV on average, and was up to about 1 eV too narrow in ionic ones."}, "notes": ["Coordinates of k are in the reciprocal axes of the conventional cell."], "caution": "The crystal's structure or ground state is in some doubt; see the notes after the results.", "values": {"band_gap_eV": 2.43, "gap_type": "indirect, but nearly direct", "valence_top_at": "zone-boundary point k = (0, 0.5, 0)", "conduction_bottom_at": "zone-boundary point k = (0, 0.5, 0.5)", "least_direct_gap_eV": 2.45, "least_direct_gap_at": "zone-boundary point k = (0, 0.5, 0.5)", "band_gap_with_spin_orbit_eV": 2.43}, "structure": {"cell": {"a": 3.554, "b": 10.098, "c": 14.516, "alpha": 71.74, "beta": 96.14, "gamma": 88.71}, "sites": [["Na", "1a", 0, 0, 0], ["Na", "1b", 0, 0, 0.5], ["C", "2i", 0.0672, 0.273, 0.2834], ["C", "2i", -0.0442, 0.4638, 0.7737], ["C", "2i", 0.1323, 0.4042, 0.2196], ["C", "2i", 0.1358, 0.6412, 0.1329], ["C", "2i", 0.1075, 0.4224, 0.7021], ["C", "2i", 0.2844, 0.4224, 0.1283], ["C", "2i", 0.1929, 0.2808, 0.7129], ["C", "2i", 0.2019, 0.5213, 0.6161], ["O", "2i", 0.0825, 0.7672, 0.1076], ["O", "2i", 0.394, 0.3337, 0.0935], ["O", "2i", 0.5123, 0.1198, 0.5456], ["O", "2i", 0.5295, 0.0511, 0.0966], ["N", "2i", 0.0029, 0.1646, 0.3346], ["N", "2i", 0.2861, 0.5655, 0.0806], ["N", "2i", 0.2796, 0.1668, 0.7192], ["N", "2i", 0.2878, 0.6025, 0.5468], ["H", "2i", 0.3849, 0.6086, 0.014], ["H", "2i", 0.4871, 0.1398, 0.1078], ["H", "2i", 0.5005, 0.105, 0.6144], ["H", "2i", 0.5463, 0.2192, 0.5182], ["H", "2i", 0.5793, 0.9834, 0.1618]], "relaxed_in": "r²SCAN+rVV10", "starting_structure": "a calculated one from the Materials Cloud three-dimensional crystals database, as copied in the data set Massive Atomic Diversity"}, "ground_state": {"method": "r²SCAN+rVV10", "program": "dft", "energy_above_hull_meV_per_atom": 246, "band_gap_eV": 1.79, "magnetic_order": "none"}, "notes_on_the_results": {"notes": ["At their nearest, the two edges' k-points lie 0.23 Å⁻¹ apart.", "Spin–orbit coupling doesn't change the gap in r²SCAN on this structure, and so is taken not to change HSE06's.", "The remaining notes are on the crystal's structure and ground state.", "The crystal's relaxation moved far from the starting structure."]}, "run_times": {"this_property": ["HSE06 single point with band energies (44 atoms, 24 k-points, bands at 7 k-points): 31 s on 32 vCPUs (AMD EPYC).", "r²SCAN single point, 2 runs (44 atoms): 8 s (24 k-points) and 21 s (108 k-points) on 16 vCPUs (AMD EPYC).", "r²SCAN single point with band energies, 2 runs (44 atoms, 24 k-points): 12 s (bands at 68 k-points) and 15 s (bands at 92 k-points) on 16 vCPUs (AMD EPYC).", "r²SCAN+SOC single point with band energies (44 atoms, 24 k-points, with a search for the band edges over many further k-points): 29 s on 16 vCPUs (AMD EPYC).", "Together these used 39 vCPU-minutes.", "Of these, the runs added for a study of the band edges with spin–orbit coupling (methods run: r²SCAN, r²SCAN+SOC) used 23 vCPU-minutes.", "A calculation may also rest on runs that weren't added for it."]}}